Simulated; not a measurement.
{"formula": "CrTeSe", "space_group": "P2_1/m", "property": "orbital make-up of the electronic states", "method": {"name": "r²SCAN+rVV10, with Löwdin's projections of the states", "program": "our DFT code", "known_error": "In our tests on 61 crystals, our DFT code and VASP agreed within 0.05 eV on a centre and 1 point on a share nine times in ten, but another choice of orbitals often changes a share by 10 to 60% of itself, and typically moves a centre by 0.1 eV, or by 0.3 for an early metal's d and 0.7 for a metal's p."}, "notes": ["Our DFT code projects the states on free atoms' orbitals, made orthogonal by Löwdin's method, and our own script averages over energy, so counts and shares are approximate.", "A shell's centre is the mean energy of the middle 80% of its filled states, over all its element's atoms, and its marks are the means around their 10% and 90% points. Its count includes its share of the bonds, so a formally empty shell has one too.", "Energies are from the Fermi level, and states are counted down to −17 eV. A shell may have gaps between its marks, so its centre is a mean and needn't be a level. Weight in a distant band can pull a mark far out, and the centre too.", "Densities of states are of both spins, and are converged to about 5%, except beside narrow peaks and in dips. Those at the Fermi level are averaged over about 0.1 eV, so beside a steep edge they take in its tail.", "The rest of the states lies in shells that aren't named, such as most elements' outer s, or in no orbital, as between the atoms. Most metals' empty p shells aren't projected on, so their neighbours' counts and shares take in part of that weight.", "These states are calculated without spin–orbit coupling, which would split Se 4p and Te 5p.", "The remaining notes are on the crystal's structure and ground state.", "Without a U, r²SCAN+rVV10 can turn an insulating sulfide or selenide with moments into a metal, as r²SCAN did GaV₄S₈ in our tests, though most such metals had no gap in HSE06 either.", "r²SCAN+rVV10 can give a metal moments that are too large, or that the real one lacks, and can choose the wrong order.", "r²SCAN's large moments on Cr made several metals' volumes over 5% too large in our tests."], "caution": "The crystal's structure or ground state is in some doubt; see the notes after the results.", "values": {"filled_shells": {"Cr 3d": {"electrons_per_atom": 4.9, "centre_eV": -2.07, "lower_mark_eV": -4.6, "upper_mark_eV": -0.7}, "Te 5s": {"electrons_per_atom": 1.8, "centre_eV": -10.98, "lower_mark_eV": -11.9, "upper_mark_eV": -7.7}, "Te 5p": {"electrons_per_atom": 4.2, "centre_eV": -2.58, "lower_mark_eV": -4.8, "upper_mark_eV": -0.6}, "Se 4p": {"electrons_per_atom": 4.5, "centre_eV": -2.92, "lower_mark_eV": -4.7, "upper_mark_eV": -1.0}}, "states_at_the_fermi_level_per_eV_per_atom": 0.42, "mean_states_per_eV_per_atom_in_ranges_from_the_fermi_level": {"−1.5 to 0 eV": 0.85, "−0.3 to 0 eV": 0.5, "0 to 0.3 eV": 0.37, "0 to 1.5 eV": 0.26}, "shares_at_the_fermi_level_percent": {"Te 5p": 40, "Cr 3d": 30, "Se 4p": 25, "Te 5s": 1, "the rest": 3}, "states_at_the_fermi_level_per_eV_per_atom_of_its_element": {"Cr 3d": 0.38, "Te 5s": 0.014, "Te 5p": 0.51, "Se 4p": 0.32}}, "structure": {"cell": {"a": 6.482, "b": 3.641, "c": 5.901, "beta": 89.52}, "sites": [["Cr", "2e", 0.2184, 0.25, 0.0087], ["Te", "2e", 0.5717, 0.25, 0.2497], ["Se", "2e", 0.9201, 0.25, 0.7508]], "relaxed_in": "r²SCAN+rVV10", "starting_structure": "a calculated one from the Alexandria database"}, "ground_state": {"method": "r²SCAN+rVV10", "program": "our DFT code", "energy_above_hull_meV_per_atom": 68, "magnetic_order": "ferromagnetic"}, "notes_on_the_results": {"notes": ["Within 1.5 eV of the Fermi level the density of states, per eV and atom and averaged over about 0.1 eV, is highest (1.34) at −1.30 eV. Within 1.5 eV of the Fermi level it is lowest (0.11) at +1.10 eV.", "The remaining notes are on the crystal's structure and ground state.", "The crystal's relaxation moved far from the starting structure."]}, "run_times": {"this_property": ["Our DFT code, r²SCAN+rVV10 single point with density of states (6 atoms, 360 k-points, 1,980-point k-mesh for the density of states, spin-polarised): 41 s on 16 vCPUs (AMD EPYC)."]}}